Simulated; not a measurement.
{"formula": "ZnBeSe2", "space_group": "Pmn2_1", "property": "Seebeck coefficient against doping and temperature", "of": {"carriers": "electrons"}, "method": {"name": "Boltzmann equation at a constant relaxation time, on r²SCAN's bands with spin–orbit coupling", "program": "The DFT code and BoltzTraP2 26.3.1", "known_error": "In our only tests with gaps over 1 eV in r²SCAN, on three oxides and TiCoSb, whose gaps reach 2.2 eV, it fell short of all 14 measured coefficients, typically by a third."}, "notes": ["BoltzTraP2 interpolated the bands from 323 k-points that symmetry leaves distinct, and misses further points near the edges by about 1 meV.", "Each mass is that of one parabolic band with as many electrons and the same conductivity or Seebeck coefficient.", "The values without an axis are for grains of all orientations side by side.", "While one sign of carrier conducts, the coefficient depends on how the relaxation time changes with energy, and not on its length. The second set of values has scattering in proportion to the density of states, which in doped crystals missed measurements by more, nearly always falling short, and sometimes had the wrong sign.", "Doping only moves the Fermi level in the static crystal's bands, which is crude at 10²¹ per cm³. Phonon drag and polarons are left out, and whether the crystal can be so doped or so heated isn't calculated.", "The remaining notes are on the crystal's structure and ground state.", "The gap in r²SCAN is typically 20 to 30% too narrow, by our tests."], "caution": "Some of these results are doubtful; see the notes after them.", "values": {"net_doping_per_cm3": [1e+18, 1e+19, 1e+20, 1e+21], "seebeck_coefficient_microvolt_per_K": {"300 K": [-306, -149, -138, -63], "600 K": [-540, -359, -235, -111], "900 K": [-676, -481, -304, -147]}, "seebeck_coefficient_with_scattering_by_density_of_states_microvolt_per_K": {"300 K": [-242, -75, 58, -43], "600 K": [-368, -179, -26, -48], "900 K": [-469, -274, -100, -53]}, "seebeck_coefficient_by_axis_microvolt_per_K": {"a": {"300 K": [-305, -146, -130, -69], "600 K": [-535, -355, -236, -120], "900 K": [-681, -486, -311, -157]}, "b": {"300 K": [-313, -163, -164, -63], "600 K": [-574, -392, -256, -111], "900 K": [-695, -500, -316, -146]}, "c": {"300 K": [-299, -135, -96, -47], "600 K": [-483, -301, -179, -87], "900 K": [-614, -420, -251, -121]}}, "conductivity_over_relaxation_time_1e18_per_ohm_m_s": {"300 K": [0.12, 1.1, 7.0, 52], "600 K": [0.08, 0.77, 6.2, 51], "900 K": [0.061, 0.6, 5.7, 50]}, "conductivity_over_relaxation_time_by_axis_1e18_per_ohm_m_s": {"a": {"300 K": [0.13, 1.2, 6.7, 51], "600 K": [0.08, 0.76, 6.1, 52], "900 K": [0.061, 0.6, 5.7, 52]}, "b": {"300 K": [0.13, 1.3, 9.6, 86], "600 K": [0.1, 1.0, 9.2, 83], "900 K": [0.09, 0.89, 8.7, 80]}, "c": {"300 K": [0.11, 0.98, 4.6, 19], "600 K": [0.056, 0.52, 3.5, 18], "900 K": [0.032, 0.31, 2.7, 17]}}, "fermi_level_above_the_conduction_band_bottom_eV": {"300 K": [-0.02, 0.06, 0.17, 0.32], "600 K": [-0.14, -0.02, 0.12, 0.31], "900 K": [-0.32, -0.14, 0.05, 0.29]}, "conductivity_mass_in_electron_masses": {"300 K": [0.23, 0.25, 0.41, 0.54], "600 K": [0.35, 0.37, 0.45, 0.55], "900 K": [0.46, 0.47, 0.5, 0.57]}, "seebeck_mass_in_electron_masses": {"300 K": [0.23, 0.28, 1.2, 2.1], "600 K": [0.72, 0.81, 1.4, 2.0], "900 K": [1.4, 1.4, 1.6, 2.0]}, "highest_power_factor_over_relaxation_time_1e10_W_per_m_K2_s": {"300 K": 24, "600 K": 65, "900 K": 110}, "doping_at_that_power_factor_per_cm3": {"300 K": 5e+20, "600 K": 7e+20, "900 K": 1e+21}, "seebeck_coefficient_at_that_power_factor_microvolt_per_K": {"300 K": -96, "600 K": -130, "900 K": -147}, "with_a_coefficient_of_at_least_100_microvolt_per_K": {"highest_power_factor_over_relaxation_time_1e10_W_per_m_K2_s": {"300 K": 24}, "doping_at_that_power_factor_per_cm3": {"300 K": 4e+20}, "seebeck_coefficient_at_that_power_factor_microvolt_per_K": {"300 K": -101}}, "gap_of_these_bands_eV": 2.88}, "structure": {"cell": {"a": 3.807, "b": 6.664, "c": 6.265}, "sites": [["Zn", "2a", 0, 0.0917, 0], ["Be", "2a", 0, 0.4218, 0.4977], ["Se", "2a", 0, 0.105, 0.3867], ["Se", "2a", 0, 0.435, 0.8619]], "relaxed_in": "r²SCAN", "starting_structure": "a calculated one from the Alexandria database"}, "ground_state": {"method": "r²SCAN", "program": "dft", "energy_above_hull_meV_per_atom": 33, "magnetic_order": "none"}, "notes_on_the_results": {"notes": ["The bands have a gap of 2.88 eV, against a gap of 2.94 eV without spin–orbit coupling.", "Within 0.3 eV of their bottom, the conduction bands have minima at Γ (one valley), at a point near k = (0.5, 0.47, 0.33) (2 valleys, 0.17 eV higher), at a point near k = (0.47, 0.5, 0.02) (2 valleys, in one spin–orbit branch, 0.19 eV higher), at a point near k = (0.5, 0.5, 0.35) (2 valleys, 0.19 eV higher) and further off at other points. Here k is in the reciprocal axes of the conventional cell. Valleys with a barrier of under 15 meV between them count as one. Where the coupling parts the spins, a valley that is named for a point may lie beside it.", "The highest power factor is sought among the dopings of 10¹⁷ to 10²¹ per cm³ that give the coefficient the carriers' own sign, and leave the Fermi level within 0.5 eV of the gap. At 900 K it is still rising at one of those limits. At 300 K its coefficient is under 100 μV/K in size, so the carriers' own conduction of heat would leave a poor thermoelectric."]}, "run_times": {"this_property": ["r²SCAN+SOC single point with band energies, 3 runs (8 atoms, 60 k-points): from 25 s (bands at 52 k-points) to 38 s (bands at 143 k-points) on 16 vCPUs (Intel Xeon), summing to 1.7 min.", "r²SCAN+SOC single point with band energies (8 atoms, 60 k-points, bands at 9 k-points): 16 s on 4 vCPUs (Intel Xeon).", "BoltzTraP2, band interpolation and Boltzmann transport (8 atoms, 16 bands, 323 irreducible k-points): 13 s on 4 vCPUs (AMD EPYC).", "BoltzTraP2, band interpolation and search for valleys (8 atoms, 16 bands, 323 irreducible k-points): 10 s on 4 vCPUs (AMD EPYC).", "Together these used 30 vCPU-minutes."]}}